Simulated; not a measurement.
{"material": "amorphous SiO₂/largely crystalline HfO₂ with an oxide layer of 75% B and 25% P", "family": "dipole layers between amorphous silica and largely crystalline hafnia", "design": {"dopant": "P", "codopant": "B", "share": 75}, "added_cations_1e14_per_cm2": {"B": 5.44, "P": 1.81}, "method": "Learned potentials made this structure. NEP89 quenched the two films, and PET-MAD relaxed them, and then, with every mass set to 25 u, melted the middle of the stack at 5000 K, held it at 3200 K for 4.5 ps, cooled it to 1400 K in 9 ps and then to 100 K, and relaxed it. r²SCAN at 500 eV (PAW, Γ point, dipole correction) then relaxed it for up to 12 steps, towards 0.12 eV/Å. Atoms tagged 0 stayed where the potentials put them, and those tagged 2 moved as one body. The undoped stacks' and crystalline oxides' values were calculated beforehand in the DFT code, with the same PAW files. A threshold shift is the vacuum step of a blank, which is the same stack with a layer of HfO₂, less this stack's. In trials with P alone, no chain of bonds joined the silica to the hafnia in 3 of 16 cells. The shift of such a cell is that of two separate faces with the oxide between them, and not of a bonded gate stack.", "check_against_measurements": "This method missed its check: for six elements, differences between mean shifts were 0.32 V off, where 0.25 was allowed and predicting no change gives 0.44. That supports a large change's direction, and not its size. The other quantities are unchecked. No measured shift was compared for B. No measured shift was compared for P.", "limits": "There is no silicon channel, gate metal or fixed charge, and the layer was put at the interface by hand. The potentials have no explicit long-range electrostatics. PET-MAD's energies favour large dipoles more than r²SCAN's do, so it probably exaggerates differences between layers. The slab's free faces can set its gap. The melt's height is fixed by an assumed volume for each oxide, which the added thickness mostly repeats.", "note": "This is one small glass. Its step scatters from glass to glass by 0.6 to 1.2 V, depending on the layer, so only the mean of many is a prediction. A state's shares are as the DFT code divides it among the atoms, and another division would give other shares.", "zero_of_the_shifts": "The blank only adds HfO₂ to HfO₂, which should shift nothing, yet its vacuum step lies 0.26 ± 0.05 V from that of the stack with no layer, for an unknown cause. So the zero of these shifts is unsure by about that much, and those from the blank were mostly more negative than the measured ones.", "threshold_shift_of_all_cells_V": {"mean": -0.31, "standard_error": 0.099, "cells": 124, "mean_from_the_stack_with_no_layer": -0.061}, "r2SCAN": {"vacuum_step_hafnia_less_silica_eV": -0.157, "slab_gap_eV": 4.17, "highest_filled_state_shares": {"O": 0.95, "Si": 0.0, "Hf": 0.04, "P": 0.0, "B": 0.0}, "lowest_empty_state_shares": {"O": 0.4, "Si": 0.02, "Hf": 0.57, "P": 0.0, "B": 0.01}, "threshold_shift_V": -1.47, "largest_force_left_eV_per_angstrom": 0.513, "dopants": {"B": {"effective_coordination_number": 2.81, "oxygen_bond_angstrom": 1.353, "share_of_its_oxygens_on_Si": 0.38, "share_of_its_oxygens_on_Hf": 0.56}, "P": {"effective_coordination_number": 3.96, "oxygen_bond_angstrom": 1.533, "share_of_its_oxygens_on_Si": 0.12, "share_of_its_oxygens_on_Hf": 0.75}}, "Si_O_Si_bridges": 41, "oxygens_on_one_Si": 14, "O_O_bonds": 0}, "structure_from_the_learned_potentials": {"cell_angstrom": [10.5, 10.5, 29.0], "elements": "O O O Si O Si Si Si O O O O O O Si O Si Si O O O O O O Si O Si O O Si Si Si O Si O O O Si Si O O O O O O O O Si O O O Si O Si O O O O O O Si O Si O Si O Si O Si O Si O O O O O O O Hf O O O O O O Hf Hf Hf O Hf O Hf O O Hf O O O O O O O O O O Hf O O Hf O O O O Hf O Hf Hf O O O O Hf O Hf O O Hf O O O Hf Hf O O Hf Hf Hf Hf O Hf Hf O O Hf O P O B O O B O O O O O B B P B O O O O O B", "tags": "1010001111111110011110001100010101011111001110111010111000000010011100001121121121221222111112221212112112221122111122222121122111112122222122211111111111111111111111", "positions_angstrom": [[7.465, 9.029, 12.199], [4.009, 0.845, 5.748], [1.192, 1.653, 12.331], [4.506, 9.771, 5.863], [3.148, 3.468, 6.216], [2.521, 4.906, 6.812], [3.371, 5.071, 9.76], [8.972, 2.986, 9.228], [7.776, 0.801, 10.869], [9.082, 7.197, 13.203], [9.159, 1.993, 12.993], [0.538, 1.279, 16.117], [0.573, 5.801, 14.415], [10.478, 8.019, 15.446], [6.859, 2.147, 10.792], [4.399, 2.02, 8.108], [7.486, 9.611, 6.054], [3.97, 2.103, 9.723], [3.358, 0.183, 13.206], [3.064, 1.12, 10.673], [3.665, 7.609, 13.748], [7.993, 0.663, 5.913], [10.472, 0.589, 6.298], [8.596, 8.468, 5.64], [7.585, 9.703, 10.716], [7.036, 6.776, 11.159], [9.773, 7.464, 6.196], [3.448, 8.718, 5.152], [9.188, 4.302, 8.326], [2.783, 1.358, 12.28], [3.411, 1.947, 6.811], [7.542, 7.434, 12.621], [0.634, 7.739, 5.307], [10.373, 2.566, 12.054], [2.069, 1.305, 7.469], [4.618, 7.738, 11.494], [8.627, 5.989, 15.537], [1.145, 8.298, 16.549], [1.202, 4.456, 13.807], [7.483, 3.203, 9.768], [2.666, 6.396, 6.104], [0.243, 10.16, 8.693], [8.809, 8.974, 9.916], [3.223, 3.503, 10.102], [0.291, 4.064, 12.524], [9.349, 5.873, 6.123], [6.161, 9.606, 9.891], [9.746, 6.721, 14.644], [0.704, 7.902, 10.136], [8.902, 1.745, 8.192], [5.381, 1.82, 10.382], [9.834, 4.478, 6.837], [4.827, 5.486, 10.319], [7.651, 2.449, 13.496], [9.988, 2.692, 10.467], [1.863, 9.152, 6.992], [10.144, 7.732, 7.773], [6.03, 9.548, 5.282], [9.42, 3.087, 6.032], [0.948, 4.583, 6.986], [9.185, 1.55, 6.591], [3.348, 5.159, 8.169], [5.586, 6.91, 10.421], [7.209, 9.273, 7.617], [2.166, 7.961, 5.878], [6.802, 2.879, 12.195], [10.201, 8.677, 9.128], [7.833, 3.835, 14.264], [1.078, 0.036, 7.353], [4.611, 9.432, 7.461], [5.838, 8.989, 8.415], [5.655, 7.423, 8.804], [6.68, 1.37, 14.236], [3.057, 4.242, 19.964], [1.678, 4.352, 23.796], [4.374, 1.166, 16.408], [5.928, 9.548, 18.019], [4.117, 0.843, 23.846], [9.494, 1.0, 17.388], [6.482, 4.028, 16.687], [1.713, 2.606, 21.839], [1.238, 3.198, 14.848], [1.677, 0.852, 23.792], [6.93, 7.847, 23.796], [4.475, 7.284, 16.164], [5.555, 4.347, 22.322], [0.306, 4.349, 22.32], [8.223, 6.096, 23.42], [0.396, 4.419, 20.252], [4.64, 0.732, 18.346], [8.533, 10.326, 15.875], [9.659, 8.042, 18.645], [7.725, 4.031, 18.824], [4.12, 4.345, 23.846], [5.554, 0.845, 22.324], [9.368, 0.848, 23.848], [4.855, 9.421, 14.973], [1.715, 9.597, 21.838], [8.838, 10.082, 18.807], [9.37, 4.347, 23.846], [2.517, 8.708, 15.742], [0.745, 7.941, 20.051], [9.686, 2.6, 22.03], [2.83, 1.219, 19.105], [6.379, 6.493, 18.016], [8.221, 9.595, 23.422], [9.691, 9.6, 22.032], [4.438, 2.595, 22.033], [7.047, 9.58, 19.757], [3.454, 9.238, 18.755], [6.965, 6.098, 21.837], [9.689, 6.098, 22.027], [10.221, 2.395, 18.693], [6.734, 5.208, 15.006], [5.766, 7.873, 20.138], [9.823, 4.212, 17.948], [8.22, 2.597, 23.423], [4.44, 9.594, 22.03], [6.966, 9.592, 21.839], [6.929, 4.349, 23.793], [1.679, 7.846, 23.79], [4.77, 0.92, 14.532], [1.716, 6.094, 21.834], [4.889, 7.768, 18.22], [9.31, 6.044, 18.722], [4.44, 6.095, 22.03], [0.304, 0.851, 22.323], [5.717, 0.546, 20.146], [0.664, 0.821, 20.262], [5.435, 4.844, 20.094], [1.522, 2.68, 19.726], [1.623, 5.88, 19.422], [9.371, 7.846, 23.843], [8.261, 7.859, 20.026], [0.307, 7.846, 22.318], [5.558, 7.845, 22.323], [2.971, 6.094, 23.418], [2.97, 2.597, 23.421], [4.12, 7.844, 23.847], [7.247, 6.032, 19.665], [2.971, 9.594, 23.42], [6.963, 2.596, 21.84], [6.927, 0.846, 23.793], [1.789, 9.792, 19.67], [2.761, 4.696, 13.407], [6.801, 3.147, 17.88], [2.268, 7.751, 11.883], [3.882, 3.911, 13.606], [8.304, 8.122, 17.033], [2.158, 6.002, 10.293], [1.709, 7.222, 10.744], [6.6, 6.825, 13.776], [9.776, 3.218, 16.23], [7.692, 1.94, 17.514], [3.773, 2.534, 13.16], [1.173, 7.083, 17.635], [8.352, 9.187, 16.364], [0.384, 2.554, 15.692], [3.91, 8.251, 15.124], [3.548, 7.714, 12.336], [0.637, 9.484, 17.673], [1.299, 4.422, 18.023], [5.532, 2.612, 18.505], [3.672, 6.264, 19.132], [4.986, 4.323, 14.227], [4.146, 5.056, 19.741]]}, "structure_after_r2SCAN": {"cell_angstrom": [10.5, 10.5, 29.0], "elements": "O O O Si O Si Si Si O O O O O O Si O Si Si O O O O O O Si O Si O O Si Si Si O Si O O O Si Si O O O O O O O O Si O O O Si O Si O O O O O O Si O Si O Si O Si O Si O Si O O O O O O O Hf O O O O O O Hf Hf Hf O Hf O Hf O O Hf O O O O O O O O O O Hf O O Hf O O O O Hf O Hf Hf O O O O Hf O Hf O O Hf O O O Hf Hf O O Hf Hf Hf Hf O Hf Hf O O Hf O P O B O O B O O O O O B B P B O O O O O B", "tags": "1010001111111110011110001100010101011111001110111010111000000010011100001121121121221222111112221212112112221122111122222121122111112122222122211111111111111111111111", "positions_angstrom": [[7.437, 9.114, 12.123], [4.009, 0.845, 5.748], [1.006, 1.749, 12.16], [4.506, 9.771, 5.863], [3.148, 3.468, 6.216], [2.521, 4.906, 6.812], [3.307, 5.096, 9.759], [8.799, 3.01, 9.166], [7.665, 0.901, 10.82], [8.96, 7.144, 13.081], [9.047, 2.083, 13.012], [0.653, 1.651, 16.234], [0.562, 5.978, 14.255], [10.295, 8.249, 15.108], [6.737, 2.237, 10.68], [4.399, 2.02, 8.108], [7.486, 9.611, 6.054], [3.886, 2.126, 9.687], [3.143, 0.26, 12.997], [2.865, 1.122, 10.47], [3.551, 7.799, 13.533], [7.993, 0.663, 5.913], [10.472, 0.589, 6.298], [8.596, 8.468, 5.64], [7.522, 9.806, 10.655], [6.991, 6.794, 11.116], [9.773, 7.464, 6.196], [3.448, 8.718, 5.152], [9.188, 4.302, 8.326], [2.574, 1.416, 12.066], [3.411, 1.947, 6.811], [7.468, 7.53, 12.528], [0.634, 7.739, 5.307], [10.184, 2.675, 12.016], [2.069, 1.305, 7.469], [4.608, 7.85, 11.368], [8.716, 5.997, 15.534], [0.924, 8.662, 16.206], [1.122, 4.61, 13.629], [7.221, 3.135, 9.447], [2.666, 6.396, 6.104], [0.243, 10.16, 8.693], [8.722, 9.066, 9.84], [3.141, 3.527, 10.074], [0.098, 4.178, 12.454], [9.349, 5.873, 6.123], [6.091, 9.684, 9.854], [9.689, 6.82, 14.514], [0.498, 7.826, 10.13], [8.902, 1.745, 8.192], [5.207, 1.866, 10.545], [9.834, 4.478, 6.837], [4.755, 5.506, 10.346], [7.534, 2.616, 13.346], [9.702, 2.798, 10.476], [1.863, 9.152, 6.992], [10.144, 7.732, 7.773], [6.03, 9.548, 5.282], [9.42, 3.087, 6.032], [0.948, 4.583, 6.986], [9.185, 1.55, 6.591], [3.348, 5.159, 8.169], [5.542, 6.916, 10.387], [7.209, 9.273, 7.617], [2.166, 7.961, 5.878], [6.949, 3.172, 11.943], [10.124, 8.702, 9.107], [7.62, 3.976, 14.187], [1.078, 0.036, 7.353], [4.611, 9.432, 7.461], [5.838, 8.989, 8.415], [5.655, 7.423, 8.804], [6.451, 1.54, 13.88], [2.724, 4.693, 19.461], [1.342, 4.842, 23.361], [4.134, 1.568, 16.046], [5.614, 10.007, 17.63], [3.781, 1.333, 23.411], [9.281, 1.503, 17.112], [6.0, 4.503, 16.436], [1.377, 3.095, 21.404], [1.317, 3.394, 14.691], [1.341, 1.342, 23.357], [6.593, 8.336, 23.362], [4.06, 7.512, 15.937], [5.218, 4.836, 21.888], [-0.03, 4.838, 21.885], [7.886, 6.585, 22.985], [0.125, 4.911, 19.874], [4.281, 1.156, 18.013], [8.46, 10.868, 15.475], [9.319, 8.489, 18.223], [7.41, 4.509, 18.418], [3.783, 4.835, 23.412], [5.218, 1.334, 21.889], [9.031, 1.338, 23.413], [4.679, 9.633, 14.791], [1.379, 10.086, 21.403], [8.508, 10.536, 18.38], [9.034, 4.837, 23.411], [2.262, 9.09, 15.341], [0.39, 8.409, 19.629], [9.35, 3.09, 21.595], [2.481, 1.675, 18.763], [6.132, 7.016, 17.625], [7.885, 10.085, 22.987], [9.355, 10.09, 21.598], [4.102, 3.085, 21.598], [6.731, 10.053, 19.343], [3.132, 9.723, 18.334], [6.628, 6.587, 21.402], [9.353, 6.587, 21.592], [9.739, 3.026, 18.315], [6.396, 5.337, 14.692], [5.437, 8.361, 19.746], [9.424, 4.784, 17.247], [7.884, 3.087, 22.988], [4.103, 10.084, 21.595], [6.629, 10.081, 21.404], [6.593, 4.839, 23.358], [1.343, 8.336, 23.355], [4.565, 1.1, 14.26], [1.379, 6.584, 21.399], [4.583, 8.225, 17.885], [9.006, 6.508, 18.307], [4.103, 6.584, 21.595], [-0.033, 1.34, 21.888], [5.387, 1.001, 19.745], [0.248, 1.291, 19.762], [5.108, 5.31, 19.659], [1.101, 3.183, 19.248], [1.297, 6.341, 19.024], [9.035, 8.335, 23.408], [7.931, 8.332, 19.597], [-0.03, 8.336, 21.883], [5.221, 8.334, 21.888], [2.634, 6.584, 22.984], [2.633, 3.086, 22.986], [3.783, 8.334, 23.412], [6.955, 6.481, 19.261], [2.634, 10.083, 22.986], [6.627, 3.085, 21.405], [6.59, 1.335, 23.358], [1.454, 10.286, 19.252], [2.622, 4.831, 13.029], [6.475, 3.573, 17.564], [2.253, 7.975, 11.627], [3.704, 4.012, 13.233], [8.057, 8.604, 16.478], [2.085, 6.033, 10.248], [1.621, 7.266, 10.642], [6.479, 7.076, 13.707], [9.669, 3.35, 15.751], [7.396, 2.458, 17.052], [3.575, 2.629, 12.867], [1.009, 7.458, 17.264], [8.181, 9.717, 15.895], [0.42, 2.794, 15.537], [3.66, 8.517, 14.882], [3.496, 7.891, 12.144], [0.348, 9.828, 17.279], [0.864, 4.877, 17.58], [5.239, 3.005, 18.199], [3.356, 6.751, 18.764], [4.838, 4.45, 13.799], [3.814, 5.519, 19.308]]}, "run_times": ["melt and quench of 2 cells with the learned potential PET-MAD, 64 runs (166 atoms): 1,981 to 5,864 s each on 4 vCPUs (AMD EPYC, Intel Xeon).", "r²SCAN relaxation, 127 runs (166 atoms): 99 to 917 s each on 16 vCPUs (AMD EPYC, Intel Xeon).", "HSE06 single point, 4 runs (166 atoms): 399 to 1,049 s each on 16 vCPUs (AMD EPYC, Intel Xeon)."]}